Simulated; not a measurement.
{"formula": "K3FeSe3", "space_group": "P2_1/c", "property": "magnetic ground state among collinear orders", "method": {"name": "r²SCAN+rVV10", "program": "dft", "known_error": "On insulators without a U in our tests, it told rightly whether a magnet has a net moment or is an antiferromagnet in 124 of 135, missed measured ordered moments by 0.4 μB on average, and gave an order to 9 of 22 that really have none. Its competing phases and elements may have used any of our builds. Put on one zero, their energies agreed within 0.13 meV per atom in nine of ten, but about one magnetic run in fifty ended in another state."}, "notes": ["The moments are spins alone, and a site's is that within a sphere whose radius is about 0.4 of its atom's shortest bond.", "A label such as Se1 counts that element's sites, in the structure's order.", "Without a U, the gap in r²SCAN+rVV10 of a compound with moments on an open d shell can be several times too narrow."], "caution": "Some of these results are doubtful; see the notes after them.", "values": {"magnetic_order": "antiferromagnetic", "kind_of_order_is_decided_in_this_method": true, "net_moment_μB_per_formula_unit": 0.0, "site_moments_μB": {"Fe": [3.53, -3.53], "Se1": [0.12, -0.12], "Se3": [0.13, -0.13]}, "list_of_orders": [{"order": "the ground state's order (spins opposed in all of the Fe–Fe pairs at 3.08 Å, none at 6.45 Å and none at 6.90 Å)", "energy_meV_per_magnetic_atom": -227}, {"order": "spins opposed in all of the Fe–Fe pairs at 3.08 Å, none at 6.45 Å and all at 6.90 Å", "energy_meV_per_magnetic_atom": -226}, {"order": "spins opposed in all of the Fe–Fe pairs at 3.08 Å, all at 6.45 Å and all at 6.90 Å", "energy_meV_per_magnetic_atom": -225}, {"order": "spins opposed in all of the Fe–Fe pairs at 3.08 Å, none at 6.45 Å and half at 6.90 Å", "energy_meV_per_magnetic_atom": -221}, {"order": "parallel spins", "energy_meV_per_magnetic_atom": 0}]}, "structure": {"cell": {"a": 7.99, "b": 12.691, "c": 10.376, "beta": 127.42}, "sites": [["K", "4e", 0.1197, 0.1282, 0.4791], ["K", "4e", 0.149, 0.0786, 0.8948], ["K", "4e", 0.3771, 0.6871, 0.5833], ["Fe", "4e", 0.4377, 0.0581, 0.346], ["Se", "4e", 0.1413, 0.1723, 0.1874], ["Se", "4e", 0.3475, 0.6157, 0.8748], ["Se", "4e", 0.3725, 0.5531, 0.2615]], "relaxed_in": "r²SCAN+rVV10", "starting_structure": "a measured one from the Crystallography Open Database"}, "ground_state": {"method": "r²SCAN+rVV10", "program": "dft", "energy_above_hull_meV_per_atom": 0}, "notes_on_the_results": {"notes": ["By their coarse meshes of k-points, the list's energies can be several meV off.", "Spins are opposed in all of the Fe–Fe pairs at 3.08 Å. The spins form (1 0 −2) layers 2.6 Å apart, two up and two down.", "This is the lowest state found from 22 collinear starts. The list's distances and energies, per Fe, are from rougher runs with fewer k-points, on one structure close to the final one. With the two compared states relaxed and with the full k-points, this state lies 190 meV per Fe below parallel spins. The list leaves out further states, from −220 up."]}}